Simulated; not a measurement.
{"formula": "Ba2CaAl2P4", "space_group": "C2/m", "property": "point defect", "of": {"defect": "P vacancy", "site": ["P", "4i", 0.4723, 0, 0.2469]}, "method": {"name": "r²SCAN+rVV10 supercell at one k-point, searched from several starting structures in PBEsol, corrected for its size, and set against HSE06's band edges", "program": "VASP 6.6.1, with our DFT code for the band edges and the permittivity, and pydefect 0.10.1 for the correction", "known_error": "Seven anion vacancies' levels were 0.6 eV from measured ones on average; formation energies were 0.5 eV off for Schottky and Frenkel pairs, nearly all in halides, and a like calculation of neutral oxygen vacancies was 0.8 eV off."}, "caution": "Some of these results are doubtful; see the notes after them.", "structure": {"cell": {"a": 15.568, "b": 4.015, "c": 7.581, "beta": 109.69}, "sites": [["Ba", "4i", 0.1233, 0, 0.5421], ["Ca", "2a", 0, 0, 0], ["Al", "4i", 0.329, 0, 0.0229], ["P", "4i", 0.2109, 0, 0.1747], ["P", "4i", 0.4723, 0, 0.2469]], "relaxed_in": "r²SCAN+rVV10", "starting_structure": "a calculated one from the Alexandria database"}, "values": {"host_band_gap_eV": 1.01, "stable_charges": [2, 1, 0], "further_charges_may_be_stable": true, "transition_levels": [{"charges": "+2/+1", "above_valence_band_eV": 0.02, "below_conduction_band_eV": 1.0}, {"charges": "+1/0", "above_valence_band_eV": 1.0, "below_conduction_band_eV": 0.02, "kind": "shallow donor"}], "formation_energy_with_fermi_level_at_valence_band_top_eV": {"+2": -0.29, "+1": -0.27, "0": 0.73}, "formation_energy_with_fermi_level_in_mid_gap_eV": 0.24, "growth_for_these_energies": {"favours_the_defect": "most", "chemical_potentials_from_elements_at_0_K_eV": {"P": -1.73}, "in_equilibrium_with": ["the phases into which the crystal would decompose, in its place", "solid Ba₃Al₂P₄ from the Materials Project", "solid Ca₃Al₂P₄ from the Materials Project", "solid BaAl₄ from the Materials Project", "solid Ca₃AlP₃ (structure by analogy)"]}, "opposite_growth": {"chemical_potentials_from_elements_at_0_K_eV": {"P": -0.41}, "in_equilibrium_with": ["the phases into which the crystal would decompose, in its place", "solid Ba₃Al₂P₄ from the Materials Project", "solid BaP₂ from the Materials Project", "solid Ba₃Al₃P₅ from the Materials Project"], "adds_to_formation_energy_eV": 1.32}, "unpaired_electrons": {"+2": 1, "+1": 0}}, "ground_state": {"method": "r²SCAN+rVV10", "program": "our DFT code", "energy_above_hull_meV_per_atom": 6, "magnetic_order": "none"}, "notes_on_the_results": {"notes": ["Charges from +3 to +1 were calculated, in a supercell of 54 atoms whose images lie 10.7 Å apart. There, at one mean-value k-point, away from Γ, VASP relaxed five defect structures with PBEsol, and then, with r²SCAN+rVV10, the best at each charge that the defect held. A relaxation stops, often at its first step in the second functional, once it is predicted to gain under 4 meV more in the first or 8 meV in the second, and that gain is counted. One that runs out of steps may have up to 50 meV left. The size correction (after Kumagai and Oba) uses a static permittivity of 14.5 to 17.1 by axis. Of two sites it is on the one that is lowest at a charge of +3, by 1.27 eV in PBEsol. Its other charges were started only there, and on another site its levels may differ.", "Aligned by the mean electrostatic potential, HSE06's valence-band top lies 0.27 eV below r²SCAN+rVV10's, and its conduction-band bottom 0.11 eV above r²SCAN+rVV10's, whose gap is 0.64 eV with the supercell's settings. Unless it is said below, a deep level stays put while those edges move, so its depth changes by that edge's shift.", "The level (+1/0) is shallow: no supercell had that charge, and a hydrogen-like model with a calculated band mass of 0.34 free-electron masses binds it by roughly 0.018 eV.", "At a charge of +2, with one unpaired electron and 41% of the atoms' spin on one Al and one P, its nearest Al (at first 2.30 Å away) moves about 0.05 Å outwards. At a charge of +1, its nearest Al (at first 2.30 Å away) moves about 0.2 Å inwards.", "These energies put the crystal 6 meV per atom above its competing phases of other formulas, which is within the functional's error, so it is taken as level with them, which narrows the chemical potentials' range or fixes them.", "No run was made at a charge of 0, so a deeper state there isn't ruled out. No run was made at a negative charge, since the search stops where PBEsol shows no level of the defect's own for more electrons, so such a state isn't ruled out. That near the valence-band top, and at so high a charge, (+2/+1) may not lie in the gap at all, given the error of the correction for the cell's size.", "With the Fermi level less than 0.27 eV above the valence-band top its energy is below zero, so it would form until it had pushed the Fermi level back.", "The level (+2/+1) lies inside r²SCAN's own valence band, and would leave the gap if it moved with that edge to HSE06's.", "The remaining notes are on the crystal's structure and ground state.", "At its size, the gap in r²SCAN+rVV10 is typically 20 to 40% too narrow, by our tests, and can be under half the real one."]}, "run_times": {"this_property": ["Our DFT code, r²SCAN single point, 2 runs (9 atoms): 9 s (48 k-points) and 17 s (200 k-points) on 4 vCPUs (AMD EPYC).", "Our DFT code, r²SCAN single point with band energies (9 atoms, 108 k-points, bands at 179 k-points): 9 s on 16 vCPUs (AMD EPYC).", "Our DFT code, r²SCAN single point with band energies, 2 runs (9 atoms, 108 k-points): 12 s (bands at 37 k-points) and 20 s (bands at 32 k-points) on 4 vCPUs (AMD EPYC).", "Our DFT code, HSE06 single point with band energies (9 atoms, 80 k-points, bands at 3 k-points): 2.0 min on 16 vCPUs (AMD EPYC).", "Our DFT code, r²SCAN single point with band energies (9 atoms, 96 k-points, bands at 4 k-points): 12 s on 4 vCPUs (AMD EPYC).", "Our DFT code, r²SCAN DFPT Γ-point phonons, permittivity and Born charges with their ground state (9 atoms, 200 k-points, 945-point k-mesh for the density and further k-points of its own for the field's response): 1.7 min on 16 vCPUs (AMD EPYC).", "pydefect, finite-size charge corrections, 7 runs: 2 to 3 s each on 4 vCPUs (AMD EPYC), summing to 19 s.", "Its runs, timed or not, include those on the perfect crystal, and any on an element, but not those behind its hull of competing phases."]}}